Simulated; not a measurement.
{"formula": "Cs2CuCl4", "space_group": "Pnma", "property": "relaxed structure and ground state", "method": {"name": "r²SCAN+rVV10", "program": "dft", "in_general": "The crystal is relaxed with density functional theory in a plane-wave PAW code, using r²SCAN+rVV10, with spin. That is r²SCAN, a meta-GGA functional, with the nonlocal rVV10 term for dispersion forces. DFT starts from a learned potential's guess (PET-MAD or PET-OMat) where that lies near the starting structure, and from the starting structure too where the guess goes far. A few collinear magnetic orders are tried wherever a moment survives, and the relaxation keeps the starting symmetry unless such an order lowers it. All this is at 0 K, for perfectly ordered crystals, without zero-point energy, spin–orbit coupling or a Hubbard U."}, "structure": {"cell": {"a": 9.673, "b": 7.49, "c": 12.2}, "sites": [["Cs", "4c", 0.0091, 0.25, 0.1702], ["Cs", "4c", 0.1323, 0.25, 0.6059], ["Cu", "4c", 0.2308, 0.25, 0.9189], ["Cl", "4c", 0.0031, 0.25, 0.8787], ["Cl", "4c", 0.3491, 0.25, 0.077], ["Cl", "8d", 0.2067, 0.0167, 0.357]], "relaxed_in": "r²SCAN+rVV10", "starting_structure": "a measured one from the Crystallography Open Database", "before_relaxation": {"space_group": "Pnma", "cell": {"a": 9.76, "b": 7.609, "c": 12.397}, "sites": [["Cs", "4c", 0.0056, 0.25, 0.1748], ["Cs", "4c", 0.134, 0.25, 0.6032], ["Cu", "4c", 0.2305, 0.25, 0.9181], ["Cl", "4c", 0.0054, 0.25, 0.8812], ["Cl", "4c", 0.343, 0.25, 0.0751], ["Cl", "8d", 0.2063, 0.0112, 0.3556]]}}, "values": {"volume_Å3_per_atom": 31.57, "density_g_per_cm3": 3.54, "formation_energy_eV_per_atom": -1.718, "cohesive_energy_eV_per_atom": 3.28, "band_gap_eV": 0.73, "least_direct_gap_eV": 0.73, "magnetic_order": "ferrimagnetic", "net_spin_moment_μB_per_formula_unit": 0.5, "largest_atomic_spin_moment_μB": 0.58}, "measured": ["Measured at an unlisted temperature: a = 9.760 Å, b = 7.609 Å and c = 12.397 Å (McGinnety, Journal of the American Chemical Society 94, 8406, 1972; COD 4124510). The relaxed volume is 4.0% smaller. In the measured cell, the relaxed fractional coordinates put every atom within 0.07 Å of its measured place."], "notes_on_the_results": {"notes": ["Relaxed Cs₂CuCl₄: space group Pnma, 28 atoms in the primitive cell, 31.57 Å³ per atom, 3.54 g/cm³", "Neighbours: Cs1 has 9 Cl at 3.42 to 3.79 Å and 1 Cu at 3.74 Å. Cs2 has 11 Cl at 3.53 to 3.97 Å and 2 Cu at 3.90 and 3.94 Å. Cu has 4 Cl (2 at 2.22, 1 at 2.24 and 1 at 2.26 Å) [CuCl₄, with angles of 99, 101, 128 and 133°]. Cl1 has 1 Cu at 2.26 Å and 5 Cs at 3.55 to 3.79 Å. Cl2 has 1 Cu at 2.24 Å and 5 Cs at 3.45 to 3.77 Å. Cl3 has 1 Cu at 2.22 Å and 5 Cs at 3.42 to 3.97 Å.", "DFT ends in this structure both from the starting structure and from a learned potential's guess.", "Formation energy: −1.718 eV per atom, from bcc Cs (space group Im-3m), fcc Cu (space group Fm-3m) and Cl₂ molecules.", "Magnetism: undecided, since the lowest states are too close to rank with confidence. One has opposed spins and no net moment, and the results here are for another, which is ferrimagnetic, with a net moment of 0.50 μB per formula unit (μ₀M = 0.026 T). Spins are opposed in half of the Cu–Cu pairs at 6.15 Å and in half at 6.35 Å. The moments within atomic spheres, whose radii are about 0.4 of each atom's shortest bond and so grow with it, are Cu 0.58 and −0.58; Cl1 0.07 and −0.07; Cl2 0.08 and −0.08; Cl3 0.07 and −0.07 μB.", "No state is clearly lower than this one, of those found from 11 collinear starts. On the structure relaxed from parallel spins, rougher runs with fewer k-points give the states these energies in meV per Cu, by the share of Cu–Cu pairs that are opposed: half at 6.15 Å, all at 6.35 Å and all at 7.49 Å, −0.7; half at 6.15 Å, half at 6.35 Å and all at 7.49 Å, −0.7; half at 6.15 Å, none at 6.35 Å and all at 7.49 Å, −0.7; none at 6.15 Å, all at 6.35 Å and none at 7.49 Å, −0.4; all at 6.15 Å, none at 6.35 Å and none at 7.49 Å, −0.4; this order (half at 6.15 Å, half at 6.35 Å and none at 7.49 Å), −0.2; parallel, 0. With the full k-points, and relaxed only where that promised a gain, this state lies 0.2 meV per Cu below parallel spins. Relaxing this order promised next to no gain, so its structure is the one to which the parallel start relaxed. The gap depends on the order: in r²SCAN+rVV10 and on the same k-points, the other state, with opposed spins and no net moment, has a gap that is 0.16 eV wider. The list leaves out further states, from −0.2 up.", "Band gap (r²SCAN+rVV10): 0.73 eV, direct, at Γ. Both edges belong to the minority spin."], "on_the_method": {"caveats": ["Its ground state is ferrimagnetic by opposed spins, unequal in size or number, on sites that are all alike in the starting structure."]}}, "run_times": {"this_calculation": ["The learned potential PET-MAD, first guess at the structure, which DFT may not use (28 atoms): 10 s on 4 vCPUs (AMD EPYC).", "r²SCAN+rVV10 single point, 19 runs (spin-polarised): from 11 s (28 atoms, 12 k-points) to 47 s (28 atoms, 64 k-points) on 16 vCPUs, summing to 8.1 min.", "r²SCAN+rVV10 single point (28 atoms, 18 k-points, light settings): 13 s on 4 vCPUs (AMD EPYC).", "r²SCAN+rVV10 relaxation, 2 runs (28 atoms, spin-polarised): 25 s (12 k-points, 4 steps) and 42 s (24 k-points, 6 steps) on 16 vCPUs (AMD EPYC).", "r²SCAN+rVV10 single point with band energies, 2 runs (28 atoms, 48 k-points, spin-polarised): 54 s (bands at 5 k-points) and 1.8 min (bands at 73 k-points) on 16 vCPUs (AMD EPYC).", "Together these used 3.2 vCPU-hours."]}}